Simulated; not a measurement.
{"property": "core-level binding energies and their shifts (XPS)", "surface": "chlorinated rutile TiO₂(110), with 2.6 terminal Cl and 2.6 bridging Cl per nm²", "species": "HCOOH (formic acid), adsorbed whole. 1 of its O is bonded to 1 Ti of the surface. It donates 1 hydrogen bond.", "structure_from": "r²SCAN+rVV10 in our DFT code relaxed it, after a search with a learned potential. It's the lowest structure found in which the adsorbate stays whole, and its reactions, which may lead lower, weren't searched for. In that functional it lies at -1.50 eV from the clean slab and the free adsorbate.", "series": ["Core levels after adsorption of HCOOH on rutile TiO₂(110), changing how the surface is ended"], "slab": "The slab was cut from the bulk crystal, with 3 trilayers, of which the lowest is held. Some of the top layer's O were each exchanged for two Cl, at places that were sought with the learned potential PET-MAD and ranked in r²SCAN+rVV10. Its back has split water, which stands in for the crystal below. Here its cell has 77 O, 14 H, 36 Ti, 6 Cl and C in all, on 1.15 nm², which makes 0.87 of the added species per nm². Binding on this face swings with the number of layers. On the bare slab, split water is bound about 0.1 eV (8%) more strongly than the mean for six and seven layers, and NH₃ within 2% of it. The slab's lowest empty level lies in its lower half, about 0.2 eV inside the upper half's gap. Its Cl are crowded, as close as about 3 Å, so taking one off also releases strain.", "definition": "A binding energy is the energy that takes one electron out of that atom's core shell, with the other electrons relaxed and the nuclei held, as in the main line of an X-ray photoelectron spectrum (XPS). It counts from the clean face's vacuum level, with the substrate's own lines held where they are on the clean face, as spectra are aligned in practice. A measured spectrum counts from the sample's Fermi level, and so lies several eV lower, so it's the distances between the lines here, the substrate's included, that compare with one. A shift is this line less the other, so that a positive one is a higher binding energy. Its initial-state part is the change in the depth of the shell's Kohn–Sham level without a hole, and its final-state part is the rest, which is negative where the hole is better screened. Satellites, multiplets and vibrations are left out.", "method": "Plane-wave PAW DFT in VASP 6.6.1, in r²SCAN, HSE06 and PBEsol, all on that one structure, with a cutoff of 450 eV, real-space projectors, Gaussian smearing of 0.05 eV, a shifted 2×2 mesh, and the Coulomb kernel cut off across the vacuum. The PAW files are O, H, Ti_sv, Cl_GW and C. Each energy is the difference of two self-consistent total energies, with and without the hole (ΔSCF). The hole is spherical and has no spin, and the rest of the core is frozen. The runs have no spin. The electron leaves the slab. Our own classical correction turns the thin slab, with a hole in every cell, into a thick solid with one hole. It treats the hole as a charge in a layered dielectric (after Komsa and Pasquarello, Phys. Rev. Lett. 110, 095505, 2013), whose permittivity is the slab's own answer to a field in r²SCAN. With a hole the bands' fillings are held, with few or no empty bands, so VASP's warnings of too few bands and of their order are expected. The energy is minimised until a step gains under 3 meV, or for at most 16 steps (twice, if those still gain over 30), in PBEsol from the ground state's orbitals, and then in each other functional from the last one's. That aims at the state which grows out of the ground state, though where the hole pulls an empty level down, electrons can drift into it. HSE06 took one point of that mesh, plus r²SCAN's change from there to the whole mesh. Charges are Bader's, from critic2, and count the hole's own. They're only a rough guide to a shift, since a hole makes its atom's basin swell, and the border between two atoms of one element moves easily. So a species' gain of Bader electrons overstates what the hole draws from the slab, most of all where its atom is bonded to the surface. A bond here is a distance within about 0.4 Å of the sum of two covalent radii.", "scale": "The calculation gives only differences, so each functional is made to match one measured line of each element, which no shift depends on: O 1s at 539.9 eV in H2O gas (as given by Ozaki et al., 2016); C 1s at 290.84 eV in CH4 gas (as given by Wang and Chong, 2025); Ti 2p3/2 at 453.8 eV from the Fermi level in titanium (as given by the X-Ray Data Booklet), with HSE06 made to match r²SCAN on TiCl4 gas instead. ", "known_errors": "Our lab check was on OH, water and small molecules on oxides, half of them on TiO₂. r²SCAN missed 14 measured shifts between two lines of one element in one sample by 0.30 eV on average, or 11% of their mean size (HSE06 by 0.31 eV and PBEsol by 0.29 eV), and by 1.1 at most, and had the right sign in 14 of the 14 of 0.2 eV or more. It missed 4 distances between lines of unlike elements by 0.34 eV on average, or 0.16% (HSE06 by 0.26 eV and PBEsol by 0.53 eV), and by 0.5 at most. That met our own marks. It had no case like this one, with such a species on this sort of substrate, so these values' errors may be larger. A transition metal's own line in a compound is less sure: r²SCAN missed 6 measured shifts of Ti, Cr, Fe and Co between gases by 0.45 eV on average, or 18% (HSE06 by 0.30 eV). The scale of Ti is set in a metallic crystal, and carries over to other materials less well. On such scales r²SCAN's binding energies of gases were off from measurements by -0.1 to +0.1 eV for Sn, -1.2 to -0.3 eV for Ti, -1.1 to -0.3 eV for Cr, +0.3 to +0.4 eV for Fe and +0.2 to +0.9 eV for Co (at most 0.3%), and no other element was tested. A distance between such a line and another element's has that error too, and shifts between like compounds should be surer. On the molecules by which we chose the PAW files, r²SCAN's shifts differed on average from those of all-electron PySCF, whose whole core relaxes, by 0.03 eV for O (2%; 8 molecules; 0.05 eV in the final-state part alone), 0.05 eV for C (1%; 10 molecules; 0.03 eV in the final-state part alone) and 0.09 eV for Ti (3%; 3 molecules; 0.10 eV in the final-state part alone). In tests on a few insulators and semiconductors, a line moved by 0.03 eV on average and 0.16 at most with the holes twice as far apart, at the same coverage (21 holes, in PBEsol); by 0.03 eV on average and 0.10 at most with a thicker slab (9 holes, in PBEsol); by 0.01 eV on average and 0.08 at most with a finer k-mesh (15 holes, in PBEsol); by 0.03 eV on average and 0.13 at most with a cutoff of 600 eV and exact projectors (9 holes, in r²SCAN). Between our thin slabs of one compound, the distance of the substrate's own lines from each other varies by up to about 0.4 eV (0.7 in SrTiO₃). No shift of a surface species from a free molecule was checked against measurements, and such a one also has the error of the face's vacuum level. The lines are for this coverage, and include the field of the species in the other cells. In three PBEsol tests outside metals, a quarter of the coverage moved a line by 0.14 to 0.37 eV, or 14 to 27% of the species' change to the vacuum level. A line also depends on its structure: bonds 0.02 Å shorter moved one molecule's Hf 4f by 0.22 eV.", "substrate": {"about": "Its own lines are of a hole on one atom near the clean slab's middle, which is only 6 Å under its outermost atoms, moved by their initial-state shifts to the mean of that element's atoms there.", "doubt": "The energy of the hole in Ti was slow to settle, so such a line, and the shifts from it, are less sure.", "binding_energy_eV": {"Ti 2p3/2": {"r²SCAN": 464.34, "HSE06": 464.74, "PBEsol": 463.78}, "O 1s": {"r²SCAN": 536.58, "HSE06": 536.67, "PBEsol": 536.53}}, "standard_deviation_of_those_atoms'_levels_in_r²SCAN_eV": {"Ti": 0.13, "O": 0.11}, "electronic_permittivity_in_the_slab's_middle_in_r²SCAN": 6.1, "change_of_the_vacuum_level_from_the_clean_face's_in_r²SCAN_eV": -0.45}, "lines": [{"line": "O 1s", "atom": "O1", "which_is": "O in HCOOH, bonded to C, and to Ti of the surface", "atoms_like_it_with_itself": 1, "bond_lengths_ang": {"C": [1.23], "surface Ti": [2.05]}, "height_over_the_clean_face's_outermost_heavy_atom_ang": -0.5, "binding_energy_eV": {"r²SCAN": 538.78, "HSE06": 538.82, "PBEsol": 538.67}, "shifts": [{"from": "the substrate's own line", "eV": {"r²SCAN": 2.2, "HSE06": 2.15, "PBEsol": 2.14}, "initial-state_part_in_r²SCAN_eV": 0.62, "final-state_part_in_r²SCAN_eV": 1.58}, {"from": "free HCOOH's O bonded to C", "eV": {"r²SCAN": -0.1, "HSE06": -0.06, "PBEsol": -0.29}, "initial-state_part_in_r²SCAN_eV": 2.14, "final-state_part_in_r²SCAN_eV": -2.24}], "in_r²SCAN": {"bader_charge_without_and_with_the_hole_e": [-1.24, -0.73], "species'_gain_of_bader_electrons_with_the_hole": 0.23, "correction_for_the_hole's_images_already_included_eV": 2.86}}, {"line": "C 1s", "atom": "C2", "which_is": "C in HCOOH, bonded to H and 2 O", "atoms_like_it_with_itself": 1, "bond_lengths_ang": {"H": [1.09], "O": [1.23, 1.28]}, "height_over_the_clean_face's_outermost_heavy_atom_ang": 0.6, "doubt": "Its energy was slow to settle, probably as electrons drifted into a level that the hole pulls down. So every functional's value may include some or all of that transfer, and a measured line may be split, or lie higher. ", "binding_energy_eV": {"r²SCAN": 295.49, "HSE06": 295.86, "PBEsol": 295.14}, "shifts": [{"from": "free HCOOH's C bonded to H and 2 O", "eV": {"r²SCAN": -0.24, "HSE06": -0.06, "PBEsol": -0.45}, "initial-state_part_in_r²SCAN_eV": 1.98, "final-state_part_in_r²SCAN_eV": -2.22}], "in_r²SCAN": {"bader_charge_without_and_with_the_hole_e": [1.68, 0.55], "species'_gain_of_bader_electrons_with_the_hole": 0.32, "correction_for_the_hole's_images_already_included_eV": 2.92}}, {"line": "O 1s", "atom": "O3", "which_is": "O in HCOOH, bonded to H and C", "atoms_like_it_with_itself": 1, "bond_lengths_ang": {"H": [1.02], "C": [1.28]}, "hydrogen_bonds": ["donated to O, 1.55 Å from the H"], "height_over_the_clean_face's_outermost_heavy_atom_ang": 0.9, "binding_energy_eV": {"r²SCAN": 539.83, "HSE06": 539.89, "PBEsol": 539.7}, "shifts": [{"from": "the substrate's own line", "eV": {"r²SCAN": 3.26, "HSE06": 3.22, "PBEsol": 3.17}, "initial-state_part_in_r²SCAN_eV": 1.3, "final-state_part_in_r²SCAN_eV": 1.96}, {"from": "free HCOOH's O bonded to H and C", "eV": {"r²SCAN": -0.92, "HSE06": -0.86, "PBEsol": -1.07}, "initial-state_part_in_r²SCAN_eV": 1.21, "final-state_part_in_r²SCAN_eV": -2.13}], "in_r²SCAN": {"bader_charge_without_and_with_the_hole_e": [-1.21, -0.71], "species'_gain_of_bader_electrons_with_the_hole": 0.22, "correction_for_the_hole's_images_already_included_eV": 2.96}}, {"line": "Ti 2p3/2", "atom": "Ti4", "which_is": "surface Ti bonded to 5 O, and to O of the species", "atoms_like_it_with_itself": 1, "bond_lengths_ang": {"O": [1.92, 1.92, 1.93, 1.96, 1.99], "species O": [2.05]}, "height_over_the_clean_face's_outermost_heavy_atom_ang": -2.5, "doubt": "Its energy was slow to settle, probably as electrons drifted into a level that the hole pulls down. So every functional's value may include some or all of that transfer, and a measured line may be split, or lie higher. ", "binding_energy_eV": {"r²SCAN": 464.52, "HSE06": 464.91, "PBEsol": 463.96}, "shifts": [{"from": "the substrate's own line", "eV": {"r²SCAN": 0.18, "HSE06": 0.17, "PBEsol": 0.18}, "initial-state_part_in_r²SCAN_eV": 0.13, "final-state_part_in_r²SCAN_eV": 0.05}], "in_r²SCAN": {"bader_charge_without_and_with_the_hole_e": [2.35, 2.12], "correction_for_the_hole's_images_already_included_eV": 2.6}}], "agreement_of_the_functionals": {"shifts_whose_sign_they_agree_on": 4, "shifts_whose_sign_they_disagree_on": 0, "other_shifts_within_0.1_eV_of_zero_in_one_or_more": 2, "their_mean_span": "0.17 eV, or 15% of the shifts' mean size"}, "clean_face's_top_atoms'_binding_energies_in_r²SCAN_eV": ["Ti bonded to 5 O and Cl, 2.5 Å deep: 464.18", "O bonded to 2 Ti, 1.2 Å deep: 536.30", "Ti bonded to 4 O and 2 Cl, 2.6 Å deep: 464.21", "Ti bonded to 6 O, 2.3 Å deep: 463.89", "O bonded to 3 Ti, 2.4 Å deep: 536.58", "Ti bonded to 5 O, 2.7 Å deep: 464.13"], "structure": {"about": "In Å, with z along the outward normal. The atoms with lines are numbered, and the rest of the species and the slab's nearest atoms follow.", "cell_ang": [[10.972, 0.0, 0.0], [3.312, 10.46, 0.0], [0.0, 0.0, 23.0]], "atoms": ["O1 0.00 0.00 0.00", "C2 0.16 -0.53 1.11", "O3 0.85 -1.58 1.36", "Ti4 -0.13 -0.03 -2.05", "H 1.25 -1.99 0.52", "H -0.30 -0.07 1.99", "O 1.79 -2.62 -0.79", "O -0.10 -0.03 -3.96", "O -2.05 0.11 -1.98", "O -0.57 -1.91 -1.96", "O 0.36 1.87 -1.96", "O 1.85 -0.16 -2.01", "Ti 0.63 -3.54 -1.87", "Ti 2.27 1.71 -2.28", "Ti -2.50 -1.80 -1.80", "Ti 2.90 -1.84 -2.06", "Cl -2.61 -1.83 0.44", "Cl 4.16 -0.93 -0.14", "Cl -2.05 2.51 -0.16", "O -0.55 -4.37 -0.78", "Ti -1.33 -0.94 -5.13", "O -2.01 2.59 -3.22", "O 1.80 -2.66 -3.31", "O -2.51 -1.79 -3.98", "Ti -0.83 3.46 -2.12", "O 2.26 1.71 -4.05"]}, "run_times": ["the ground state of a slab in VASP, in PBEsol and then r²SCAN, with its answer to a field (134 atoms): 1,555 s on 16 vCPUs (AMD EPYC).", "the ground state of a slab in VASP, in PBEsol and then r²SCAN and then HSE06 (134 atoms): 4,886 s on 16 vCPUs (AMD EPYC).", "a core hole of a slab in VASP, in PBEsol and then r²SCAN, 4 runs (134 atoms): 631 to 921 s each on 16 vCPUs (AMD EPYC, Intel Xeon).", "a core hole of a slab in VASP, in PBEsol and then r²SCAN and then HSE06, 4 runs (134 atoms): 2,116 to 3,902 s each on 16 vCPUs (AMD EPYC, Intel Xeon)."]}